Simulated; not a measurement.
{"formula": "Nb2O2F3", "space_group": "C2/c", "property": "orbital make-up of the electronic states", "method": {"name": "r²SCAN, with Löwdin's projections of the states", "program": "our DFT code", "known_error": "In our tests on 61 crystals, our DFT code and VASP agreed within 0.05 eV on a centre and 1 point on a share nine times in ten, but another choice of orbitals often changes a share by 10 to 60% of itself, and typically moves a centre by 0.1 eV, or by 0.3 for an early metal's d and 0.7 for a metal's p."}, "notes": ["Our DFT code projects the states on free atoms' orbitals, made orthogonal by Löwdin's method, and our own script averages over energy, so counts and shares are approximate.", "A shell's centre is the mean energy of the middle 80% of its filled states, over all its element's atoms, and its marks are the means around their 10% and 90% points. Its count includes its share of the bonds, so a formally empty shell has one too.", "What a shell has below the lowest energy that is counted, as in the 2s bands of N, O and F, is left out, so its count can be short.", "Energies are from the valence-band top, and states are counted down to −12 eV. A shell may have gaps between its marks, so its centre is a mean and needn't be a level. Weight in a distant band can pull a mark far out, and the centre too.", "The shares of the highest filled and the lowest empty state are means over any states that are degenerate with them. Those within 0.3 eV can differ, since a flatter band nearby can outweigh that state.", "The rest of the states lies in shells that aren't named, such as most elements' outer s, or in no orbital, as between the atoms. Most metals' empty p shells aren't projected on, so their neighbours' counts and shares take in part of that weight.", "The remaining notes are on the crystal's structure and ground state.", "r²SCAN can choose the wrong magnetic order, or give one to a crystal that really has none."], "caution": "The crystal's structure or ground state is in some doubt; see the notes after the results.", "values": {"filled_shells": {"Nb 4d": {"electrons_per_atom": 2.9, "centre_eV": -4.25, "lower_mark_eV": -8.2, "upper_mark_eV": -0.4}, "O 2p": {"electrons_per_atom": 4.8, "centre_eV": -5.71, "lower_mark_eV": -7.8, "upper_mark_eV": -4.4}, "F 2p": {"electrons_per_atom": 5.6, "centre_eV": -6.69, "lower_mark_eV": -8.2, "upper_mark_eV": -5.3}}, "shares_within_0.3_eV_of_the_valence_band_top_percent": {"Nb 4d": 78, "O 2p": 12, "F 2p": 7, "the rest": 3}, "shares_within_0.3_eV_of_the_conduction_band_bottom_percent": {"Nb 4d": 90, "F 2p": 4, "O 2p": 4, "the rest": 2}, "shares_of_the_highest_filled_state_percent": {"Nb 4d": 75, "O 2p": 13, "F 2p": 9, "the rest": 3}, "shares_of_the_lowest_empty_state_percent": {"Nb 4d": 97, "F 2p": 2, "O 2p": 1, "the rest": 1}}, "structure": {"cell": {"a": 12.984, "b": 5.188, "c": 5.721, "beta": 110.3}, "sites": [["Nb", "8f", 0.1599, 0.2453, 0.3134], ["O", "8f", 0.2007, 0.0411, 0.6403], ["F", "4e", 0, 0.1087, 0.25], ["F", "8f", 0.103, 0.4498, 0.9705]], "relaxed_in": "r²SCAN", "starting_structure": "a measured one from the Crystallography Open Database"}, "ground_state": {"method": "r²SCAN", "program": "our DFT code", "energy_above_hull_meV_per_atom": 0, "magnetic_order": "antiferromagnetic", "kind_of_order_is_decided_in_this_method": false}, "notes_on_the_results": {"notes": ["The remaining notes are on the crystal's structure and ground state.", "The magnetic order is undecided, since the lowest states are too close to rank with confidence.", "The gap depends on the order: in r²SCAN and on the same k-points, another state, with a net moment of 1.0 μB per formula unit, has a gap that is 0.07 eV narrower.", "In r²SCAN, a gap as narrow as this crystal's is often half the real one, or less."]}, "run_times": {"this_property": ["Our DFT code, r²SCAN single point with density of states (28 atoms, 90 k-points, 550-point k-mesh for the density of states, spin-polarised): 1.7 min on 16 vCPUs (AMD EPYC)."]}}